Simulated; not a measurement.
{"formula": "La2CuIrO6", "space_group": "P2_1/c", "property": "magnetic moments under pressure", "method": {"name": "r²SCAN, from cells of slightly less and more volume with the shape and atoms relaxed, at 0 K", "program": "dft", "known_error": "In our tests of r²SCAN on three strongly magnetic metals, the net moment's fall with pressure was within 12% of the measured one in two of them, but three times too small in YFe₂, and in 29 crystals whose d ln m/d ln V was 1 or more, another meta-GGA found no magnetic order in half, and typically differed by a factor of two in the rest."}, "notes": ["The values leave out spin–orbit coupling.", "The remaining notes are on the crystal's structure and ground state.", "r²SCAN binds monovalent Cu in oxides too weakly against divalent Cu and the metal, by about 0.1 eV for each Cu atom in our test against measurement. So it makes Cu₂O unstable against CuO and Cu, though the real one is stable.", "Without a U, r²SCAN can turn an insulating oxide or halide with moments into a metal.", "The magnetic orders were compared without spin–orbit coupling, which is strong on Ir, and can change which is lowest.", "r²SCAN can give a metal moments that are too large, or that the real one lacks, and can choose the wrong order."], "caution": "Some of these results are doubtful; see the notes after them.", "values": {"log_moment_slope_with_log_volume": -0.02, "hydrostatic_bulk_modulus_GPa": 145}, "structure": {"cell": {"a": 5.583, "b": 5.837, "c": 9.518, "beta": 125.87}, "sites": [["La", "4e", 0.2357, 0.0643, 0.75], ["Cu", "2a", 0, 0, 0], ["Ir", "2d", 0.5, 0, 0.5], ["O", "4e", 0.1589, 0.1921, 0.4549], ["O", "4e", 0.2648, 0.7122, 0.451], ["O", "4e", 0.3385, 0.0204, 0.2471]], "relaxed_in": "r²SCAN", "starting_structure": "a calculated one from the Materials Project"}, "ground_state": {"method": "r²SCAN", "program": "dft", "energy_above_hull_meV_per_atom": 22, "magnetic_order": "ferromagnetic"}, "notes_on_the_results": {"notes": ["With 2% less and more volume (steps of 0.02 in ln V), and the shape and atoms relaxed, in the same magnetic order, the pressure changes by +3.03 and −2.78 GPa, which is a bulk modulus of 145 GPa. Each 1% of volume changes a by 0.22%, b by 0.75% and c by 0.08%, and the angles too.", "The integral of the spin density's size, which is 0.21 μB per atom, changes by +0.06% when squeezed and by −0.02% when stretched, so d ln m/d ln V is −0.02. The net moment doesn't change.", "Its elastic constants didn't settle whether the structure is mechanically stable, and these results are for it with its symmetry kept.", "The remaining notes are on the crystal's structure and ground state.", "Another structure of this formula, one built by analogy with a form of La₂CuSnO₆, in space group P2_1/m, lies 6 meV per atom below the crystal.", "Spin–orbit coupling takes the ground state's density of states at the Fermi level from 0.19 to 0.23 per eV per atom."]}, "run_times": {"this_property": ["r²SCAN relaxation in a fixed cell, 9 runs (20 atoms, 350 k-points, spin-polarised): from 54 s (3 steps) to 3.7 min (4 steps) on 16 vCPUs, summing to 21 min."]}}